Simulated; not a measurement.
{"material": "amorphous SiO₂/largely crystalline HfO₂ with an oxide layer of 50% Lu and 50% Sc", "family": "dipole layers between amorphous silica and largely crystalline hafnia", "design": {"dopant": "Sc", "codopant": "Lu", "share": 50}, "added_cations_1e14_per_cm2": {"Lu": 3.63, "Sc": 3.63}, "method": "Learned potentials made this structure. NEP89 quenched the two films, and PET-MAD relaxed them, and then, with every mass set to 25 u, melted the middle of the stack at 5000 K, held it at 3200 K for 4.5 ps, cooled it to 1400 K in 9 ps and then to 100 K, and relaxed it. r²SCAN at 500 eV (PAW, Γ point, dipole correction) then relaxed it for up to 12 steps, towards 0.12 eV/Å. Atoms tagged 0 stayed where the potentials put them, and those tagged 2 moved as one body. The undoped stacks' and crystalline oxides' values were calculated beforehand in the DFT code, with the same PAW files. A threshold shift is the vacuum step of a blank, which is the same stack with a layer of HfO₂, less this stack's.", "check_against_measurements": "This method missed its check: for six elements, differences between mean shifts were 0.32 V off, where 0.25 was allowed and predicting no change gives 0.44. That supports a large change's direction, and not its size. The other quantities are unchecked. No measured shift was compared for Lu. Measured with Sc alone, in other stacks: −0.05 V for a whole film of its oxide, with fixed charge taken out (Adachi et al., ECS Transactions 11(4), 157, 2007).", "limits": "There is no silicon channel, gate metal or fixed charge, and the layer was put at the interface by hand. The potentials have no explicit long-range electrostatics. PET-MAD's energies favour large dipoles more than r²SCAN's do, so it probably exaggerates differences between layers. The slab's free faces can set its gap. The melt's height is fixed by an assumed volume for each oxide, which the added thickness mostly repeats.", "note": "This is one small glass. Its step scatters from glass to glass by 0.6 to 1.2 V, depending on the layer, so only the mean of many is a prediction. A state's shares are as the DFT code divides it among the atoms, and another division would give other shares.", "zero_of_the_shifts": "The blank only adds HfO₂ to HfO₂, which should shift nothing, yet its vacuum step lies 0.26 ± 0.05 V from that of the stack with no layer, for an unknown cause. So the zero of these shifts is unsure by about that much, and those from the blank were mostly more negative than the measured ones. This layer's mean shift is negative from the blank and positive from the stack with no layer, so the calculation doesn't show which way it moves a threshold.", "threshold_shift_of_all_cells_V": {"mean": -0.151, "standard_error": 0.079, "cells": 128, "mean_from_the_stack_with_no_layer": 0.113}, "r2SCAN": {"vacuum_step_hafnia_less_silica_eV": -1.256, "slab_gap_eV": 4.258, "highest_filled_state_shares": {"Si": 0.04, "O": 0.91, "Hf": 0.0, "Lu": 0.05, "Sc": 0.0}, "lowest_empty_state_shares": {"Si": 0.01, "O": 0.49, "Hf": 0.32, "Lu": 0.06, "Sc": 0.12}, "threshold_shift_V": 0.294, "largest_force_left_eV_per_angstrom": 0.112, "dopants": {"Lu": {"effective_coordination_number": 4.9, "oxygen_bond_angstrom": 2.181, "share_of_its_oxygens_on_Si": 0.57, "share_of_its_oxygens_on_Hf": 0.52}, "Sc": {"effective_coordination_number": 4.62, "oxygen_bond_angstrom": 2.044, "share_of_its_oxygens_on_Si": 0.42, "share_of_its_oxygens_on_Hf": 0.63}}, "Si_O_Si_bridges": 41, "oxygens_on_one_Si": 14, "O_O_bonds": 0}, "structure_from_the_learned_potentials": {"cell_angstrom": [10.5, 10.5, 29.0], "elements": "Si O Si O O Si Si O Si O O O O Si O Si O O O O Si O Si O O Si Si Si O O O O Si O O Si O O O Si O O O Si O Si O O O O O O O Si Si O O O O O O O Si Si Si O Si O O Si O O Hf Hf Hf Hf Hf O O O Hf Hf O Hf Hf O O O O O O Hf O O O O O O Hf Hf O Hf O O O O O O Hf O O O Hf O Hf O Hf Hf O O O O O Hf O Hf O O O O O Hf Hf O Hf Hf O O O O O O O O O O O Lu O O O Lu O Sc O O O Sc Sc Lu Sc O Lu O", "tags": "11110010100100000000010111100001010100101010001010110011000111111111001122212222211122112112121211111212111212122212112122121212122112212111212211111111111111111111", "positions_angstrom": [[7.148, 4.78, 9.196], [4.351, 4.617, 12.442], [10.1, 7.33, 16.179], [9.243, 8.44, 15.299], [0.617, 8.298, 5.843], [5.634, 7.336, 8.524], [5.743, 4.783, 11.669], [6.863, 6.361, 8.974], [7.887, 0.88, 11.976], [8.092, 10.269, 7.92], [0.619, 5.64, 5.979], [5.118, 8.031, 9.878], [3.835, 1.949, 5.353], [0.667, 4.243, 6.809], [4.625, 6.351, 7.698], [8.202, 0.136, 6.325], [4.425, 3.103, 7.595], [7.179, 9.641, 5.513], [0.771, 4.534, 8.408], [8.822, 2.155, 8.554], [4.677, 1.736, 8.433], [8.388, 4.456, 10.232], [8.435, 2.931, 7.187], [2.412, 9.273, 10.346], [6.996, 4.112, 12.474], [5.196, 7.732, 11.45], [2.338, 1.976, 10.616], [1.352, 7.004, 6.439], [7.817, 1.752, 6.202], [5.42, 7.312, 5.352], [9.778, 3.491, 6.487], [8.74, 2.274, 11.919], [3.579, 0.453, 5.996], [9.414, 4.647, 12.83], [2.006, 3.444, 6.376], [2.576, 8.724, 11.877], [9.753, 10.49, 5.845], [1.272, 7.04, 8.073], [3.822, 1.234, 14.548], [5.799, 8.831, 5.918], [2.684, 1.556, 12.162], [2.869, 7.014, 5.891], [3.216, 9.762, 13.0], [7.788, 0.97, 8.968], [6.238, 1.427, 8.757], [0.658, 9.84, 6.341], [3.644, 7.488, 11.938], [2.009, 0.063, 5.786], [1.218, 0.963, 9.953], [0.725, 9.852, 7.95], [7.975, 0.359, 10.439], [9.743, 5.826, 15.622], [3.978, 0.544, 7.574], [3.627, 3.347, 6.199], [10.412, 7.734, 11.233], [8.569, 10.267, 13.011], [5.976, 8.555, 7.511], [4.214, 4.76, 5.6], [7.401, 4.099, 7.71], [6.086, 6.409, 11.797], [6.37, 1.087, 12.446], [3.757, 1.86, 9.789], [8.525, 3.881, 11.766], [1.377, 5.862, 9.173], [2.629, 0.76, 13.54], [5.844, 4.306, 10.111], [1.068, 9.903, 9.547], [0.451, 6.344, 10.505], [4.566, 9.791, 5.435], [4.319, 6.324, 6.095], [1.701, 3.409, 10.825], [2.808, 5.726, 9.83], [6.856, 4.386, 22.116], [9.443, 2.632, 23.215], [4.193, 9.635, 23.208], [5.005, 2.426, 16.113], [9.445, 9.632, 23.212], [8.296, 0.886, 23.64], [5.447, 6.133, 21.632], [2.725, 6.134, 21.828], [1.609, 4.385, 22.119], [5.638, 6.127, 19.434], [4.286, 4.499, 19.366], [0.066, 2.719, 19.561], [9.442, 6.131, 23.214], [5.487, 4.388, 23.591], [4.234, 6.939, 15.591], [1.061, 2.813, 17.817], [0.236, 7.887, 23.581], [3.225, 4.093, 16.174], [5.683, 3.939, 15.092], [1.609, 7.886, 22.111], [1.695, 9.434, 17.755], [8.295, 4.385, 23.643], [1.773, 5.713, 17.717], [0.236, 4.381, 23.589], [1.172, 7.362, 15.704], [1.103, 0.963, 19.949], [0.429, 6.105, 19.301], [2.768, 3.874, 18.186], [4.649, 7.276, 18.146], [6.858, 7.88, 22.113], [1.488, 4.324, 19.93], [2.722, 2.637, 21.831], [6.629, 1.0, 20.068], [0.437, 3.37, 15.152], [6.277, 2.975, 17.668], [0.198, 2.627, 21.633], [5.456, 2.577, 19.453], [7.977, 6.131, 21.821], [6.725, 7.807, 20.005], [5.443, 2.643, 21.632], [6.859, 0.885, 22.113], [2.722, 9.636, 21.82], [0.547, 9.63, 19.302], [5.485, 0.887, 23.58], [7.387, 10.256, 16.236], [7.188, 9.66, 19.235], [8.296, 7.878, 23.64], [9.208, 0.595, 15.811], [7.972, 2.637, 21.826], [3.046, 7.889, 23.638], [9.504, 4.703, 19.26], [4.193, 2.637, 23.218], [1.307, 7.821, 19.966], [1.607, 0.885, 22.114], [9.018, 2.288, 18.449], [3.046, 0.884, 23.639], [7.269, 8.544, 17.4], [0.195, 9.636, 21.627], [5.487, 7.886, 23.584], [6.079, 7.261, 16.415], [1.238, 5.051, 15.529], [3.045, 4.388, 23.648], [4.194, 6.136, 23.217], [7.933, 4.077, 18.102], [5.445, 9.631, 21.625], [6.322, 9.052, 14.985], [1.213, 0.532, 14.208], [6.754, 4.252, 19.923], [0.202, 6.13, 21.634], [6.323, 0.276, 17.768], [0.236, 0.88, 23.587], [7.969, 9.632, 21.831], [1.124, 8.147, 12.34], [5.891, 8.863, 12.347], [7.012, 6.462, 14.777], [7.608, 8.017, 13.394], [8.482, 3.572, 16.269], [3.948, 2.199, 18.091], [9.081, 7.537, 12.044], [2.308, 5.101, 11.757], [6.276, 1.147, 15.256], [5.4, 0.013, 13.705], [10.054, 7.287, 17.827], [10.376, 9.008, 10.214], [9.108, 9.862, 18.996], [10.054, 10.078, 14.346], [4.207, 5.196, 14.569], [8.085, 4.662, 14.541], [10.02, 2.305, 16.478], [2.266, 5.355, 13.924], [2.714, 7.714, 17.166], [6.806, 5.798, 17.722]]}, "structure_after_r2SCAN": {"cell_angstrom": [10.5, 10.5, 29.0], "elements": "Si O Si O O Si Si O Si O O O O Si O Si O O O O Si O Si O O Si Si Si O O O O Si O O Si O O O Si O O O Si O Si O O O O O O O Si Si O O O O O O O Si Si Si O Si O O Si O O Hf Hf Hf Hf Hf O O O Hf Hf O Hf Hf O O O O O O Hf O O O O O O Hf Hf O Hf O O O O O O Hf O O O Hf O Hf O Hf Hf O O O O O Hf O Hf O O O O O Hf Hf O Hf Hf O O O O O O O O O O O Lu O O O Lu O Sc O O O Sc Sc Lu Sc O Lu O", "tags": "11110010100100000000010111100001010100101010001010110011000111111111001122212222211122112112121211111212111212122212112122121212122112212111212211111111111111111111", "positions_angstrom": [[7.128, 4.775, 9.176], [4.29, 4.501, 12.36], [9.941, 7.191, 16.039], [9.068, 8.276, 15.142], [0.617, 8.298, 5.843], [5.634, 7.336, 8.524], [5.679, 4.703, 11.597], [6.863, 6.361, 8.974], [7.853, 0.82, 11.943], [8.092, 10.269, 7.92], [0.619, 5.64, 5.979], [5.038, 7.996, 9.854], [3.835, 1.949, 5.353], [0.667, 4.243, 6.809], [4.625, 6.351, 7.698], [8.202, 0.136, 6.325], [4.425, 3.103, 7.595], [7.179, 9.641, 5.513], [0.771, 4.534, 8.408], [8.822, 2.155, 8.554], [4.677, 1.736, 8.433], [8.363, 4.422, 10.199], [8.435, 2.931, 7.187], [2.357, 9.14, 10.298], [6.936, 4.028, 12.379], [5.095, 7.659, 11.413], [2.324, 1.914, 10.6], [1.352, 7.004, 6.439], [7.817, 1.752, 6.202], [5.42, 7.312, 5.352], [9.778, 3.491, 6.487], [8.707, 2.218, 11.913], [3.579, 0.453, 5.996], [9.345, 4.608, 12.788], [2.006, 3.444, 6.376], [2.497, 8.655, 11.845], [9.753, 10.49, 5.845], [1.272, 7.04, 8.073], [3.755, 1.11, 14.521], [5.799, 8.831, 5.918], [2.685, 1.564, 12.163], [2.869, 7.014, 5.891], [3.156, 9.715, 12.92], [7.788, 0.97, 8.968], [6.238, 1.427, 8.757], [0.658, 9.84, 6.341], [3.551, 7.41, 11.927], [2.009, 0.063, 5.786], [1.206, 0.865, 10.013], [0.725, 9.852, 7.95], [7.988, 0.318, 10.41], [9.588, 5.68, 15.531], [3.978, 0.544, 7.574], [3.627, 3.347, 6.199], [10.355, 7.692, 11.2], [8.496, 10.175, 12.958], [5.976, 8.555, 7.511], [4.214, 4.76, 5.6], [7.401, 4.099, 7.71], [5.985, 6.334, 11.747], [6.324, 1.04, 12.352], [3.747, 1.82, 9.786], [8.492, 3.819, 11.716], [1.387, 5.855, 9.153], [2.566, 0.695, 13.489], [5.806, 4.27, 10.033], [1.031, 9.833, 9.539], [0.47, 6.324, 10.497], [4.566, 9.791, 5.435], [4.319, 6.324, 6.095], [1.642, 3.33, 10.733], [2.816, 5.684, 9.8], [6.704, 4.237, 21.914], [9.291, 2.484, 23.012], [4.041, 9.486, 23.005], [4.95, 2.268, 15.968], [9.293, 9.483, 23.01], [8.144, 0.737, 23.438], [5.295, 5.984, 21.429], [2.573, 5.986, 21.625], [1.457, 4.237, 21.916], [5.511, 5.975, 19.244], [4.164, 4.367, 19.167], [-0.043, 2.577, 19.359], [9.29, 5.982, 23.012], [5.335, 4.239, 23.389], [4.089, 6.865, 15.46], [0.969, 2.659, 17.628], [0.084, 7.739, 23.378], [3.109, 4.021, 16.01], [5.591, 3.815, 14.977], [1.457, 7.737, 21.909], [1.52, 9.338, 17.544], [8.143, 4.237, 23.44], [1.633, 5.595, 17.532], [0.084, 4.232, 23.386], [1.001, 7.269, 15.542], [0.973, 0.809, 19.752], [0.299, 5.966, 19.124], [2.656, 3.751, 17.988], [4.514, 7.158, 18.002], [6.706, 7.732, 21.91], [1.371, 4.191, 19.735], [2.57, 2.489, 21.628], [6.488, 0.86, 19.872], [0.368, 3.257, 14.972], [6.2, 2.788, 17.523], [0.046, 2.479, 21.43], [5.32, 2.436, 19.271], [7.825, 5.982, 21.618], [6.606, 7.642, 19.818], [5.292, 2.495, 21.429], [6.708, 0.736, 21.91], [2.57, 9.487, 21.617], [0.391, 9.487, 19.102], [5.333, 0.738, 23.377], [7.331, 10.117, 16.108], [7.039, 9.511, 19.072], [8.144, 7.729, 23.438], [9.193, 0.404, 15.679], [7.82, 2.488, 21.624], [2.894, 7.74, 23.436], [9.395, 4.552, 19.062], [4.041, 2.488, 23.015], [1.192, 7.687, 19.762], [1.455, 0.736, 21.911], [8.914, 2.137, 18.264], [2.894, 0.735, 23.436], [7.173, 8.393, 17.262], [0.043, 9.488, 21.425], [5.335, 7.737, 23.381], [5.947, 7.162, 16.283], [1.12, 4.944, 15.372], [2.893, 4.24, 23.446], [4.042, 5.987, 23.014], [7.822, 3.921, 17.925], [5.293, 9.482, 21.422], [6.221, 8.945, 14.878], [1.136, 0.444, 14.113], [6.631, 4.105, 19.738], [0.05, 5.982, 21.432], [6.165, 0.095, 17.584], [0.084, 0.732, 23.384], [7.817, 9.484, 21.628], [1.016, 8.18, 12.338], [5.812, 8.796, 12.277], [6.823, 6.332, 14.641], [7.51, 7.897, 13.31], [8.382, 3.392, 16.105], [3.83, 2.073, 17.897], [9.011, 7.454, 11.971], [2.249, 4.999, 11.693], [6.264, 1.037, 15.114], [5.351, -0.067, 13.591], [9.918, 7.179, 17.687], [10.314, 8.946, 10.162], [8.955, 9.764, 18.8], [10.031, 9.878, 14.221], [4.127, 5.106, 14.468], [7.935, 4.546, 14.447], [9.952, 2.153, 16.28], [2.196, 5.304, 13.816], [2.577, 7.609, 17.009], [6.664, 5.641, 17.526]]}, "run_times": ["melt and quench of 2 cells with the learned potential PET-MAD, 64 runs (164 atoms): 2,068 to 5,318 s each on 4 vCPUs (AMD EPYC, Intel Xeon).", "r²SCAN relaxation, 128 runs (164 atoms): 130 to 958 s each on 16 vCPUs (AMD EPYC, Intel Xeon).", "HSE06 single point, 4 runs (164 atoms): 495 to 709 s each on 16 vCPUs (AMD EPYC)."]}